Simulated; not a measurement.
{"formula": "Y2ScVO6", "space_group": "R3", "property": "Bader charges", "method": {"name": "r²SCAN+U (U = 1 eV on V), with Bader's analysis of the density", "program": "our DFT code", "known_error": "In our tests on over 100 crystals, our DFT code's and VASP's mean charges of an element differed by 0.01 e in the median, and by about 0.3 e at most, in perchlorates, where our DFT code's match a calculation with all the electrons."}, "notes": ["A Bader charge is not an oxidation state: in a salt it's usually smaller, and in an alloy it also counts how the atoms share the space.", "Our own script averages the atoms' charges, and gives any maximum of the density on a bond between two like atoms of a non-metal or metalloid to those atoms.", "The remaining notes are on the crystal's structure and ground state.", "In our tests on oxides, the gap in r²SCAN with a U missed measured ones by 0.5 eV on average, and was about as often too wide as too narrow.", "r²SCAN+U can choose the wrong magnetic order, or give one to a crystal that really has none."], "caution": "The crystal's structure or ground state is in some doubt; see the notes after the results.", "values": {"mean_charges_e": {"Y": 2.22, "Sc": 2.07, "V": 1.95, "O": -1.41}, "mean_basin_volumes_Å3": {"Y": 12.8, "Sc": 8.2, "V": 8.0, "O": 13.5}}, "structure": {"cell": {"a": 5.496, "c": 14.077}, "sites": [["Y", "3a", 0, 0, 0], ["Y", "3a", 0, 0, 0.4969], ["Sc", "3a", 0, 0, 0.2209], ["V", "3a", 0, 0, 0.7179], ["O", "9b", 0.0639, 0.3464, 0.7876], ["O", "9b", 0.0702, 0.7121, 0.2898]], "relaxed_in": "r²SCAN+U (U = 1 eV on V)", "starting_structure": "a calculated one from the Alexandria database"}, "ground_state": {"method": "r²SCAN+U", "program": "our DFT code", "energy_above_hull_meV_per_atom": 59, "magnetic_order": "antiferromagnetic", "kind_of_order_is_decided_in_this_method": false}, "notes_on_the_results": {"notes": ["The remaining notes are on the crystal's structure and ground state.", "The magnetic order is undecided, since the lowest states are too close to rank with confidence.", "The gap depends on the order: in r²SCAN+U and on the same k-points, another state, with a net moment of 2.0 μB per formula unit, has a gap that is 0.07 eV narrower."]}, "run_times": {"this_property": ["Our DFT code, r²SCAN+U single point with Bader charges (20 atoms, 200 k-points, spin-polarised): 88 s on 16 vCPUs (AMD EPYC)."]}}